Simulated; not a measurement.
{"formula": "Sc3PdGa3Ge2", "space_group": "P-62m", "property": "optical response and colour of a metal", "method": {"name": "r²SCAN", "program": "dft", "known_error": "In our tests on 21 metals, its reflectance near 633 nm missed the measured one by 4 percentage points in the median, but by 19 to 28 in copper, TiN and AuAl₂, and in an earlier test by 38 in VN."}, "notes": ["The spectrum is that of independent particles, without local fields or spin–orbit coupling. The free electrons' damping isn't calculated, but taken as 0.1 eV. The transitions between bands are smeared by 0.1 eV, and their lifetimes, which would smooth peaks and dips, are left out.", "A reflectance is a flat surface's at normal incidence, and the colour is that of its mirror reflection in daylight. They and ε are means over polarisations. The film is free-standing and has that mean ε, and the sunlight is AM1.5G. The sphere is far smaller than the wavelength, and a value for a range is a mean over photon energy. The dip is the lowest clear local minimum from 390 to 750 nm, and its place is only rough.", "The lowest plasmon is taken as the first energy at which ε₁ rises through zero with an ε₂ under 2, or under 5 if that zero is sharp. The strongest peak of energy loss can lie far higher. Over 8 eV ε₁ often grazes zero, so the plasmon can be many eV wide, and another zero could have counted. Its energy hasn't been tested against measurement."], "structure": {"cell": {"a": 6.682, "c": 4.053}, "sites": [["Sc", "3f", 0.4174, 0, 0], ["Pd", "1a", 0, 0, 0], ["Ga", "3g", 0.7577, 0, 0.5], ["Ge", "2d", "1/3", "2/3", 0.5]], "relaxed_in": "r²SCAN", "starting_structure": "a calculated one from the Alexandria database"}, "values": {"unscreened_plasma_energy_of_free_electrons_eV": 3.16, "least_unscreened_plasma_energy_over_polarisations_eV": 2.67, "polarisation_of_plasmon_and_onset": "across c", "lowest_plasmon_eV": 15.34, "interband_onset_eV": null, "reflectance_percent": {"450 nm": 55, "550 nm": 52, "633 nm": 52, "650 nm": 51}, "permittivity_at_633_nm": {"ε1": 10, "ε2": 24}, "dip_in_reflectance": {"wavelength_nm": 520, "reflectance_percent": 50}, "interband_ε2": {"0.5 eV": 38, "0.75 eV": 17, "1 eV": 26, "1.25 eV": 23, "1.5 eV": 22, "2 eV": 25, "3 eV": 17, "5 eV": 9.8}, "colour_CIELAB": {"L*": 77, "a*": 2, "b*": -2, "C*": 3}, "sunlight_absorbed_by_an_opaque_piece_percent": 47, "daylight_through_a_10_nm_film_percent": 19, "width_of_hyperbolic_range_eV": 0.0, "absorption_of_a_small_sphere_in_water_um2_per_um3": {"400 to 700 nm": 11, "700 to 1350 nm": 4.4}, "mean_interband_ε2_from_800_to_2500_nm": 23}, "ground_state": {"method": "r²SCAN", "program": "dft", "energy_above_hull_meV_per_atom": 0, "magnetic_order": "none"}, "notes_on_the_results": {"notes": ["The free electrons' plasma energy is 3.16 eV (3.4 across c and 2.7 along c). The plasmon is given for light polarised across c, where the crystal conducts best. That polarisation's ε₁ first rises through zero at 0.82 eV, but with an ε₂ of 19 that is too damped to count as a plasmon. The lowest zero that is sharp, or has little loss, is the plasmon at 15.34 eV.", "Up to 8 eV, the mean ε₂ of the transitions between bands has a local peak of 28 at 1.1 eV. For light polarised across c, the ε₂ of the transitions between bands is already over 1 at 0.3 eV, the lowest energy that is looked at, so no onset is given. A clear window, in which it stays under 1 just above the plasmon, is looked for only where the plasmon lies under 5 eV.", "At 633 nm, depending on the polarisation, it reflects 51% across c and 55% along c, a contrast of 4 points.", "The absorption of a small sphere of it in water has no strong, clear peak between 0.5 and 5 eV, but rises to 53 μm² per μm³ by 5 eV. The sphere's plasmon needs ε₁ near −3.5 and a small ε₂.", "From 3.55 eV to 4.14 eV, ε₁ is negative for one polarisation and positive for another, and that is the widest of several such stretches. But to count as hyperbolic it has to be larger in size than ε₂ in both, and no such range is 0.05 eV wide. Within that stretch it comes nearest at 3.68 eV, where ε is −3.7 + 22i across c and 2.4 + 15i along c."]}, "run_times": {"this_property": ["r²SCAN single point with independent-particle optics (9 atoms, 539 k-points, 128 bands, k·p interpolation between the k-points): 1.9 min on 4 vCPUs (AMD EPYC)."]}}